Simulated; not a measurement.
{"formula": "C17H12O3S", "space_group": "P2_1", "property": "Bader charges", "method": {"name": "r²SCAN+rVV10, with Bader's analysis of the density", "program": "our DFT code", "known_error": "In our tests on over 100 crystals, our DFT code's and VASP's mean charges of an element differed by 0.01 e in the median, and by about 0.3 e at most, in perchlorates, where our DFT code's match a calculation with all the electrons."}, "notes": ["Sites are numbered by element in the order of the structure's list, and are given only where an element's atoms differ by 0.05 e or more.", "A Bader charge is not an oxidation state: in a salt it's usually smaller, and in an alloy it also counts how the atoms share the space.", "Our own script averages the atoms' charges, and gives any maximum of the density on a bond between two like atoms of a non-metal or metalloid to those atoms."], "caution": "The crystal's structure or ground state is in some doubt; see the notes after the results.", "values": {"mean_charges_e": {"C": 0.12, "H": 0.11, "O": -1.19, "S": 0.16}, "charges_of_unlike_sites_e": {"C1": -0.02, "C2": 0.01, "C3": 1.03, "C4": -0.19, "C5": -0.01, "C6": 1.01, "C7": -0.15, "C8": -0.02, "C9": -0.01, "C10": 0.0, "C11": -0.01, "C12": -0.03, "C13": -0.02, "C14": -0.02, "C15": -0.04, "C16": -0.04, "C17": 0.54, "H1": 0.05, "H2": 0.06, "H3": 0.05, "H4": 0.07, "H5": 0.08, "H6": 0.07, "H7": 0.06, "H8": 0.64, "H9": 0.05, "H10": 0.08, "H11": 0.08, "H12": 0.08, "O1": -1.15, "O2": -1.2, "O3": -1.22}, "mean_basin_volumes_Å3": {"C": 9.9, "H": 6.1, "O": 16.1, "S": 26.1}}, "structure": {"cell": {"a": 10.794, "b": 5.38, "c": 11.258, "beta": 100.22}, "sites": [["C", "2a", 0.0212, 0.0132, 0.2599], ["C", "2a", 0.0783, 0.3605, 0.7006], ["C", "2a", 0.1164, 0.4337, 0.5854], ["C", "2a", 0.1357, 0.1653, 0.7657], ["C", "2a", 0.2115, 0.2821, 0.5392], ["C", "2a", 0.2244, 0, 0.7166], ["C", "2a", 0.238, 0.0363, 0.9992], ["C", "2a", 0.2507, 0.3523, 0.4329], ["C", "2a", 0.2568, 0.8257, 0.0725], ["C", "2a", 0.262, 0.0699, 0.6014], ["C", "2a", 0.3328, 0.2148, 0.0066], ["C", "2a", 0.3384, 0.2094, 0.3873], ["C", "2a", 0.3503, 0.9276, 0.5552], ["C", "2a", 0.369, 0.7953, 0.1527], ["C", "2a", 0.3882, -0.0035, 0.4483], ["C", "2a", 0.4464, 0.1822, 0.0847], ["C", "2a", 0.4645, 0.9724, 0.1588], ["H", "2a", 0.0068, 1.0268, 0.1617], ["H", "2a", 0.0241, 0.197, 0.3006], ["H", "2a", 0.1137, 0.9279, 0.2902], ["H", "2a", 0.1839, 0.6852, 0.0659], ["H", "2a", 0.2101, 0.5179, 0.3867], ["H", "2a", 0.3176, 0.3803, 0.9511], ["H", "2a", 0.3671, 0.2608, 0.3032], ["H", "2a", 0.3692, 0.5731, 0.7639], ["H", "2a", 0.3852, 0.6327, 0.2101], ["H", "2a", 0.3892, 0.7625, 0.6028], ["H", "2a", 0.457, 0.8855, 0.4127], ["H", "2a", 0.4796, 0.8203, 0.9106], ["O", "2a", 0.074, 0.6227, 0.5326], ["O", "2a", 0.2625, 0.8072, 0.7698], ["O", "2a", 0.4281, 0.4342, 0.7613], ["S", "2a", 0.0912, 0.0833, 0.9034]], "relaxed_in": "r²SCAN+rVV10", "starting_structure": "a measured one from the Crystallography Open Database"}, "ground_state": {"method": "r²SCAN+rVV10", "program": "our DFT code", "energy_above_hull_meV_per_atom": 214, "magnetic_order": "none"}, "notes_on_the_results": {"notes": ["The remaining notes are on the crystal's structure and ground state.", "In our tests on crystals of molecules, so narrow a gap in r²SCAN+rVV10 was typically 25 to 40% narrower than HSE06's, which may itself be too narrow."]}, "run_times": {"this_property": ["Our DFT code, r²SCAN+rVV10 single point with Bader charges (66 atoms, 72 k-points): 69 s on 16 vCPUs (Intel Xeon)."]}}